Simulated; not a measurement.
{"formula": "YCo2B2", "space_group": "I4/mmm", "property": "shifts of the vibrations at Γ with pressure", "method": {"name": "harmonic modes at Γ, from force constants by perturbation theory in r²SCAN, in cells with 2% less and more volume, with the shape and atoms relaxed", "program": "The DFT code, with our own scripts for the modes and their slopes", "known_error": "In our only test on a metal, Sb, the slope was nearly twice the measured one, while in 14 insulators without moments, half of 62 measured slopes, all under 10 cm⁻¹ per GPa, were met within 0.4."}, "notes": ["A Grüneisen parameter is −d ln ν/d ln V, and a slope is that times the frequency over the bulk modulus, both at zero pressure and 0 K.", "In our tests, two codes' Grüneisen parameters differed by up to 0.15 for lines above 170 cm⁻¹, and mostly by up to 0.4 for those from 90 to 150, and none under 90 was compared. For a line near 90 cm⁻¹ that pressure softens fast, they were −5.9 and −4.4.", "In our tests on 20 non-magnetic metals in r²SCAN, 1.5 times the k-points along each axis changed the highest line's Grüneisen parameter by 3% or less in 18, and by 10 and 14% in the other two.", "The k-points can move a metal's low modes far: in our tests a denser mesh raised one by half in one metal, and made a large imaginary one real in another."], "caution": "Some of these results are doubtful; see the notes after them.", "structure": {"cell": {"a": 3.531, "c": 9.425}, "sites": [["Y", "2a", 0, 0, 0], ["Co", "4d", 0, 0.5, 0.25], ["B", "4e", 0, 0, 0.3451]], "relaxed_in": "r²SCAN", "starting_structure": "a calculated one from the Materials Project"}, "values": {"highest_mode_slope_cm-1_per_GPa": 3.6, "highest_mode_gruneisen_parameter": 0.89, "least_gruneisen_parameter_of_modes_from_50_cm-1": -0.17, "modes": [{"frequency_cm-1": 160, "symmetry": "Eu", "allowed_in": "infrared", "gruneisen_parameter": 2.4, "slope_cm-1_per_GPa": 2.5, "kinetic_energy_and_motion": "Y 61%, Co 36%"}, {"frequency_cm-1": 211, "symmetry": "A2u", "allowed_in": "infrared", "gruneisen_parameter": 2.37, "slope_cm-1_per_GPa": 3.4, "kinetic_energy_and_motion": "Y 61%, Co 33%"}, {"frequency_cm-1": 247, "symmetry": "B1g", "allowed_in": "Raman", "gruneisen_parameter": 0.95, "slope_cm-1_per_GPa": 1.6, "kinetic_energy_and_motion": "Co 100%"}, {"frequency_cm-1": 342, "symmetry": "Eg", "allowed_in": "Raman", "gruneisen_parameter": 0.82, "slope_cm-1_per_GPa": 1.9, "kinetic_energy_and_motion": "Co 90%"}, {"frequency_cm-1": 503, "symmetry": "A1g", "allowed_in": "Raman", "gruneisen_parameter": -0.17, "slope_cm-1_per_GPa": -0.6, "kinetic_energy_and_motion": "B 100%"}, {"frequency_cm-1": 530, "symmetry": "A2u", "allowed_in": "infrared", "gruneisen_parameter": 1.07, "slope_cm-1_per_GPa": 3.8, "kinetic_energy_and_motion": "B 85%, Co 15%; stretches Co–B"}, {"frequency_cm-1": 567, "symmetry": "Eu", "allowed_in": "infrared", "gruneisen_parameter": 0.93, "slope_cm-1_per_GPa": 3.5, "kinetic_energy_and_motion": "B 87%; stretches Co–B"}, {"frequency_cm-1": 607, "symmetry": "Eg", "allowed_in": "Raman", "gruneisen_parameter": 0.89, "slope_cm-1_per_GPa": 3.6, "kinetic_energy_and_motion": "B 90%; stretches Co–B"}], "bulk_modulus_GPa": 149, "percent_change_of_axes_for_1_percent_of_volume": {"a": 0.23, "c": 0.53}}, "ground_state": {"method": "r²SCAN", "program": "dft", "energy_above_hull_meV_per_atom": 0, "magnetic_order": "none"}, "notes_on_the_results": {"notes": ["If it's really a metal, free electrons largely hide the infrared lines.", "A separate calculation of its harmonic spectrum, by frozen waves, found no imaginary mode at its own wavevectors.", "The remaining notes are on the crystal's structure and ground state.", "Learned potentials relaxed some other structures of this formula and put them higher, and DFT didn't calculate them, so one may still be lower."]}, "run_times": {"this_property": ["r²SCAN relaxation in a fixed cell, 5 runs (5 atoms, 1,600 k-points): from 9 s (1 step) to 24 s (3 steps) on 4 vCPUs, summing to 63 s.", "r²SCAN DFPT Γ-point phonons with their ground state, 3 runs (5 atoms, 1,600 k-points): 2.1 to 2.6 min each on 16 vCPUs (Intel Xeon), summing to 7.2 min.", "Together these used 2.0 vCPU-hours."]}}